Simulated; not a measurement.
{"material": "amorphous SiO₂/largely crystalline HfO₂ with an oxide layer of 75% La and 25% Li", "family": "dipole layers between amorphous silica and largely crystalline hafnia", "design": {"dopant": "La", "codopant": "Li", "share": 25}, "added_cations_1e14_per_cm2": {"La": 5.44, "Li": 1.81}, "method": "Learned potentials made this structure. NEP89 quenched the two films, and PET-MAD relaxed them, and then, with every mass set to 25 u, melted the middle of the stack at 5000 K, held it at 3200 K for 4.5 ps, cooled it to 1400 K in 9 ps and then to 100 K, and relaxed it. r²SCAN at 500 eV (PAW, Γ point, dipole correction) then relaxed it for up to 12 steps, towards 0.12 eV/Å. Atoms tagged 0 stayed where the potentials put them, and those tagged 2 moved as one body. The undoped stacks' and crystalline oxides' values were calculated beforehand in the DFT code, with the same PAW files. A threshold shift is the vacuum step of a blank, which is the same stack with a layer of HfO₂, less this stack's.", "check_against_measurements": "This method missed its check: for six elements, differences between mean shifts were 0.32 V off, where 0.25 was allowed and predicting no change gives 0.44. That supports a large change's direction, and not its size. The other quantities are unchecked. No measured shift was compared for Li.", "limits": "There is no silicon channel, gate metal or fixed charge, and the layer was put at the interface by hand. The potentials have no explicit long-range electrostatics. PET-MAD's energies favour large dipoles more than r²SCAN's do, so it probably exaggerates differences between layers. The slab's free faces can set its gap. The melt's height is fixed by an assumed volume for each oxide, which the added thickness mostly repeats.", "note": "This is one small glass. Its step scatters from glass to glass by 0.6 to 1.2 V, depending on the layer, so only the mean of many is a prediction. A state's shares are as the DFT code divides it among the atoms, and another division would give other shares.", "zero_of_the_shifts": "The blank only adds HfO₂ to HfO₂, which should shift nothing, yet its vacuum step lies 0.26 ± 0.05 V from that of the stack with no layer, for an unknown cause. So the zero of these shifts is unsure by about that much, and those from the blank were mostly more negative than the measured ones.", "threshold_shift_of_all_cells_V": {"mean": -0.738, "standard_error": 0.068, "cells": 127, "mean_from_the_stack_with_no_layer": -0.471}, "r2SCAN": {"vacuum_step_hafnia_less_silica_eV": -0.803, "slab_gap_eV": 3.993, "highest_filled_state_shares": {"O": 0.95, "Si": 0.0, "Hf": 0.03, "La": 0.02, "Li": 0.0}, "lowest_empty_state_shares": {"O": 0.38, "Si": 0.0, "Hf": 0.61, "La": 0.01, "Li": 0.0}, "threshold_shift_V": -0.486, "largest_force_left_eV_per_angstrom": 0.114, "dopants": {"La": {"effective_coordination_number": 5.47, "oxygen_bond_angstrom": 2.439, "share_of_its_oxygens_on_Si": 0.38, "share_of_its_oxygens_on_Hf": 0.71}, "Li": {"effective_coordination_number": 2.79, "oxygen_bond_angstrom": 1.966, "share_of_its_oxygens_on_Si": 0.67, "share_of_its_oxygens_on_Hf": 0.83}}, "Si_O_Si_bridges": 42, "oxygens_on_one_Si": 12, "O_O_bonds": 0}, "structure_from_the_learned_potentials": {"cell_angstrom": [10.5, 10.5, 29.0], "elements": "O O O Si O Si Si Si Si O O O Si O O Si O O Si O Si O O Si O Si O Si O Si O O O O O Si O O Si O Si O O O O O O Si O O O O O O O Si O Si Si Si Si O Si O O O O O Si O O O O Hf O Hf Hf O O O O O O O O O Hf Hf O O O Hf O Hf O O O O Hf O Hf O O O Hf O Hf Hf O O O O Hf Hf Hf O Hf Hf O Hf O O O Hf Hf Hf O O O Hf O Hf O O O O O O O O Hf O O O O O La O La O O Li O O Li O O La La O La La", "tags": "101001111001011111000011000010001111110101010010000100011110101101010100221221221222211121211122222122112111212212211112111122121221112121111222111111111111111111", "positions_angstrom": [[3.154, 2.478, 11.977], [8.64, 5.703, 7.567], [2.203, 9.763, 9.074], [5.654, 4.928, 6.757], [6.681, 10.021, 8.867], [6.215, 1.042, 9.16], [1.78, 0.719, 15.521], [3.133, 4.073, 11.77], [1.338, 4.643, 9.193], [6.353, 4.644, 8.204], [8.553, 8.902, 7.449], [2.658, 1.457, 14.348], [1.719, 0.686, 8.548], [7.052, 1.786, 12.572], [6.424, 6.652, 11.762], [10.407, 0.12, 10.677], [5.009, 0.814, 10.22], [0.563, 9.624, 11.721], [2.967, 1.622, 5.979], [2.766, 3.223, 5.668], [8.082, 9.222, 8.946], [2.188, 3.916, 8.037], [7.757, 7.975, 9.938], [3.751, 1.511, 13.157], [8.873, 7.211, 5.42], [7.969, 4.474, 8.414], [9.904, 9.843, 5.408], [2.728, 4.519, 6.622], [10.328, 5.026, 15.138], [0.227, 0.651, 5.949], [0.451, 7.987, 6.79], [4.494, 1.259, 5.486], [10.234, 5.677, 11.715], [9.339, 0.936, 11.646], [8.162, 4.848, 9.967], [2.823, 8.346, 9.462], [0.947, 1.196, 9.914], [8.457, 8.062, 12.583], [8.563, 2.838, 6.026], [4.052, 0.037, 12.475], [8.208, 5.837, 5.996], [7.385, 1.914, 9.962], [2.876, 1.287, 7.573], [6.278, 9.351, 11.674], [8.455, 3.114, 7.64], [5.592, 3.574, 5.892], [2.282, 4.674, 10.499], [9.53, 8.482, 6.236], [0.432, 0.506, 7.565], [6.58, 5.996, 5.949], [1.726, 0.815, 5.287], [2.085, 7.466, 10.591], [4.114, 5.325, 6.883], [0.811, 6.047, 8.576], [7.326, 1.817, 5.611], [7.249, 8.022, 11.514], [5.0, 2.231, 13.889], [4.865, 9.959, 11.151], [6.538, 2.774, 13.781], [1.43, 6.865, 7.324], [8.142, 1.992, 11.44], [1.761, 5.754, 6.173], [9.542, 4.523, 10.829], [10.496, 3.889, 9.685], [8.563, 4.352, 5.34], [4.582, 4.732, 11.653], [5.712, 1.647, 7.724], [4.222, 8.773, 10.216], [5.797, 2.002, 6.154], [9.354, 10.005, 9.585], [2.737, 7.598, 7.954], [9.898, 2.016, 5.645], [8.112, 2.997, 21.9], [9.585, 9.996, 23.284], [7.452, 2.691, 15.073], [9.587, 2.996, 23.284], [1.748, 8.246, 22.181], [6.769, 8.251, 20.039], [0.381, 4.744, 23.652], [2.861, 6.496, 21.897], [3.562, 7.236, 13.261], [5.582, 6.498, 21.703], [8.44, 1.248, 23.713], [3.189, 4.746, 23.711], [8.11, 6.5, 21.901], [9.399, 10.085, 18.059], [5.66, 3.066, 19.462], [2.572, 6.237, 18.536], [0.38, 8.247, 23.655], [2.32, 4.808, 12.993], [5.581, 9.997, 21.703], [5.724, 6.562, 19.518], [9.405, 0.801, 20.244], [10.192, 6.564, 19.788], [0.335, 2.996, 21.696], [5.629, 1.246, 23.66], [2.863, 2.997, 21.896], [8.441, 8.249, 23.713], [4.335, 2.995, 23.287], [2.853, 4.657, 17.146], [6.998, 1.248, 22.188], [3.188, 1.247, 23.71], [6.533, 10.107, 18.001], [4.567, 9.082, 16.036], [7.0, 4.747, 22.187], [9.304, 8.389, 19.896], [3.15, 8.246, 14.999], [0.335, 9.943, 19.595], [0.332, 9.995, 21.698], [6.698, 4.773, 20.108], [0.333, 6.497, 21.698], [8.442, 4.749, 23.712], [0.373, 6.651, 15.917], [6.996, 8.248, 22.19], [1.75, 4.745, 22.181], [1.639, 0.94, 19.983], [9.253, 2.819, 19.973], [1.628, 6.592, 12.302], [2.43, 0.875, 17.003], [4.332, 9.996, 23.288], [1.665, 5.09, 19.939], [4.349, 4.966, 19.056], [0.472, 6.437, 17.954], [5.196, 5.89, 13.342], [1.749, 1.247, 22.18], [9.586, 6.497, 23.284], [6.508, 6.843, 14.503], [5.63, 4.746, 23.657], [6.114, 6.396, 17.524], [4.333, 6.495, 23.287], [5.584, 2.996, 21.702], [7.906, 9.965, 19.455], [4.184, 1.789, 19.162], [4.452, 4.984, 14.991], [3.188, 8.246, 23.709], [8.158, 10.209, 15.153], [0.38, 1.247, 23.652], [7.189, 1.724, 19.872], [1.762, 9.65, 15.04], [4.02, 7.598, 19.012], [4.959, 4.861, 16.905], [2.86, 9.997, 21.897], [8.109, 9.998, 21.9], [5.628, 8.246, 23.662], [0.241, 1.144, 15.354], [5.978, 3.322, 17.513], [7.009, 8.505, 16.093], [9.2, 7.567, 15.501], [4.239, 10.058, 18.315], [0.973, 7.397, 13.972], [9.319, 4.82, 19.964], [2.612, 4.432, 14.966], [6.631, 4.335, 13.309], [2.425, 7.144, 16.444], [6.071, 5.251, 10.559], [10.163, 2.651, 18.282], [1.432, 8.168, 19.927], [2.074, 2.78, 18.573], [8.526, 5.818, 13.786], [8.919, 3.401, 11.801], [9.912, 9.571, 13.799], [8.744, 1.499, 16.469]]}, "structure_after_r2SCAN": {"cell_angstrom": [10.5, 10.5, 29.0], "elements": "O O O Si O Si Si Si Si O O O Si O O Si O O Si O Si O O Si O Si O Si O Si O O O O O Si O O Si O Si O O O O O O Si O O O O O O O Si O Si Si Si Si O Si O O O O O Si O O O O Hf O Hf Hf O O O O O O O O O Hf Hf O O O Hf O Hf O O O O Hf O Hf O O O Hf O Hf Hf O O O O Hf Hf Hf O Hf Hf O Hf O O O Hf Hf Hf O O O Hf O Hf O O O O O O O O Hf O O O O O La O La O O Li O O Li O O La La O La La", "tags": "101001111001011111000011000010001111110101010010000100011110101101010100221221221222211121211122222122112111212212211112111122121221112121111222111111111111111111", "positions_angstrom": [[2.99, 2.421, 11.824], [8.64, 5.703, 7.567], [2.202, 9.766, 9.059], [5.654, 4.928, 6.757], [6.681, 10.021, 8.867], [6.194, 1.029, 9.154], [1.497, 0.734, 15.297], [2.983, 4.023, 11.704], [1.264, 4.619, 9.145], [6.353, 4.644, 8.204], [8.553, 8.902, 7.449], [2.461, 1.465, 14.195], [1.719, 0.686, 8.548], [6.994, 1.75, 12.558], [6.228, 6.633, 11.606], [10.393, 0.112, 10.664], [4.97, 0.801, 10.191], [0.548, 9.618, 11.702], [2.967, 1.622, 5.979], [2.766, 3.223, 5.668], [8.082, 9.222, 8.946], [2.188, 3.916, 8.037], [7.701, 7.951, 9.872], [3.573, 1.473, 13.023], [8.873, 7.211, 5.42], [7.969, 4.474, 8.414], [9.904, 9.843, 5.408], [2.728, 4.519, 6.622], [10.107, 4.954, 14.941], [0.227, 0.651, 5.949], [0.451, 7.987, 6.79], [4.494, 1.259, 5.486], [10.143, 5.647, 11.648], [9.275, 0.887, 11.62], [8.108, 4.822, 9.971], [2.796, 8.339, 9.448], [0.928, 1.196, 9.907], [8.329, 7.943, 12.467], [8.563, 2.838, 6.026], [3.916, -0.007, 12.389], [8.208, 5.837, 5.996], [7.352, 1.91, 9.952], [2.876, 1.287, 7.573], [6.212, 9.336, 11.642], [8.455, 3.114, 7.64], [5.592, 3.574, 5.892], [2.124, 4.695, 10.486], [9.53, 8.482, 6.236], [0.432, 0.506, 7.565], [6.58, 5.996, 5.949], [1.726, 0.815, 5.287], [2.013, 7.468, 10.535], [4.114, 5.325, 6.883], [0.811, 6.047, 8.576], [7.326, 1.817, 5.611], [7.113, 7.965, 11.412], [4.826, 2.202, 13.729], [4.802, 9.94, 11.107], [6.348, 2.782, 13.661], [1.43, 6.865, 7.324], [8.09, 1.956, 11.434], [1.761, 5.754, 6.173], [9.491, 4.469, 10.79], [10.408, 3.86, 9.595], [8.563, 4.352, 5.34], [4.419, 4.679, 11.527], [5.712, 1.647, 7.724], [4.203, 8.742, 10.176], [5.797, 2.002, 6.154], [9.358, 9.986, 9.568], [2.737, 7.598, 7.954], [9.898, 2.016, 5.645], [7.531, 2.95, 21.704], [9.004, 9.949, 23.088], [7.167, 2.834, 15.015], [9.006, 2.949, 23.088], [1.167, 8.199, 21.985], [6.231, 8.229, 19.854], [-0.2, 4.697, 23.456], [2.28, 6.449, 21.701], [3.381, 7.208, 13.128], [5.001, 6.451, 21.507], [7.859, 1.2, 23.517], [2.608, 4.699, 23.515], [7.529, 6.452, 21.705], [8.952, 10.036, 17.862], [5.143, 2.999, 19.301], [2.139, 6.196, 18.377], [-0.2, 8.2, 23.459], [2.178, 4.744, 12.929], [5.0, 9.949, 21.508], [5.237, 6.529, 19.34], [8.87, 0.757, 20.03], [9.71, 6.499, 19.564], [-0.246, 2.948, 21.5], [5.048, 1.199, 23.464], [2.282, 2.949, 21.7], [7.86, 8.201, 23.517], [3.754, 2.948, 23.091], [2.411, 4.626, 16.906], [6.418, 1.2, 21.992], [2.607, 1.2, 23.514], [6.125, 10.061, 17.774], [4.265, 9.042, 15.828], [6.419, 4.7, 21.991], [8.789, 8.31, 19.668], [2.839, 8.198, 14.84], [-0.159, 9.893, 19.41], [-0.249, 9.948, 21.502], [6.176, 4.714, 19.925], [-0.248, 6.45, 21.502], [7.861, 4.702, 23.516], [0.118, 6.571, 15.756], [6.416, 8.201, 21.994], [1.169, 4.698, 21.985], [1.089, 0.915, 19.796], [8.724, 2.775, 19.798], [1.515, 6.549, 12.201], [2.054, 0.893, 16.809], [3.751, 9.949, 23.092], [1.141, 5.044, 19.745], [3.848, 4.936, 18.87], [0.067, 6.397, 17.761], [4.992, 5.868, 13.202], [1.168, 1.2, 21.985], [9.005, 6.45, 23.088], [6.297, 6.803, 14.341], [5.049, 4.698, 23.461], [5.692, 6.346, 17.368], [3.752, 6.448, 23.091], [5.004, 2.948, 21.507], [7.425, 9.907, 19.27], [3.669, 1.736, 18.989], [4.206, 4.941, 14.815], [2.607, 8.199, 23.513], [7.878, 10.166, 14.953], [-0.2, 1.2, 23.456], [6.617, 1.635, 19.72], [1.517, 9.66, 14.861], [3.55, 7.574, 18.85], [4.545, 4.817, 16.75], [2.279, 9.95, 21.701], [7.528, 9.95, 21.704], [5.048, 8.199, 23.466], [-0.04, 1.145, 15.08], [5.509, 3.265, 17.369], [6.729, 8.481, 15.898], [8.97, 7.505, 15.315], [3.846, 10.026, 18.066], [0.832, 7.35, 13.869], [8.799, 4.78, 19.726], [2.336, 4.342, 14.827], [6.435, 4.302, 13.078], [2.12, 7.168, 16.346], [5.971, 5.14, 10.508], [9.678, 2.605, 18.123], [0.919, 8.126, 19.762], [1.598, 2.75, 18.386], [8.323, 5.724, 13.634], [8.894, 3.349, 11.777], [9.7, 9.484, 13.683], [8.464, 1.457, 16.258]]}, "run_times": ["melt and quench of 2 cells with the learned potential PET-MAD, 64 runs (162 atoms): 2,010 to 5,324 s each on 4 vCPUs (AMD EPYC, Intel Xeon).", "r²SCAN relaxation, 127 runs (162 atoms): 122 to 1,111 s each on 16 vCPUs (AMD EPYC, Intel Xeon).", "HSE06 single point, 4 runs (162 atoms): 418 to 564 s each on 16 vCPUs (AMD EPYC)."]}